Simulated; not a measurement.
{"formula": "Pd5Te2", "space_group": "C2/c", "property": "Bader charges", "method": {"name": "r²SCAN, with Bader's analysis of the density", "program": "our DFT code", "known_error": "In our tests on over 100 crystals, our DFT code's and VASP's mean charges of an element differed by 0.01 e in the median, and by about 0.3 e at most, in perchlorates, where our DFT code's match a calculation with all the electrons."}, "notes": ["A Bader charge is not an oxidation state: in a salt it's usually smaller, and in an alloy it also counts how the atoms share the space.", "Our own script averages the atoms' charges, and gives any maximum of the density on a bond between two like atoms of a non-metal or metalloid to those atoms.", "Electrons between the atoms, as in an electride, count as an atom's unless the density has a maximum there.", "The values leave out spin–orbit coupling."], "caution": "The crystal's structure or ground state is in some doubt; see the notes after the results.", "values": {"mean_charges_e": {"Pd": -0.12, "Te": 0.31}, "mean_basin_volumes_Å3": {"Pd": 17.0, "Te": 20.7}}, "structure": {"cell": {"a": 12.107, "b": 6.794, "c": 6.241, "beta": 100.19}, "sites": [["Pd", "4e", 0, 0.0548, 0.25], ["Pd", "8f", 0.111, 0.278, 0.9494], ["Pd", "8f", 0.2348, 0.0279, 0.7067], ["Te", "8f", 0.1078, 0.3119, 0.5202]], "relaxed_in": "r²SCAN", "starting_structure": "a calculated one from the Alexandria database"}, "ground_state": {"method": "r²SCAN", "program": "our DFT code", "energy_above_hull_meV_per_atom": 72, "magnetic_order": "none"}, "notes_on_the_results": {"notes": ["The remaining notes are on the crystal's structure and ground state.", "Another structure of this formula, one from OQMD in space group C2/m, lies 40 meV per atom below the crystal."]}, "run_times": {"this_property": ["Our DFT code, r²SCAN single point with Bader charges (14 atoms, 384 k-points): 22 s on 16 vCPUs (AMD EPYC)."]}}